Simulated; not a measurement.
{"formula": "Sb5O6(PO4)", "space_group": "P2_12_12_1", "property": "infrared spectrum", "method": {"name": "r²SCAN, from the harmonic vibrations at Γ and the Born charges", "program": "dft", "known_error": "In our tests of r²SCAN on 200 measured infrared and Raman lines of 41 crystals, half of the frequencies were within 1.6% and nine in ten within 7%, soft ones worst, but no intensity was compared with a measurement."}, "notes": ["By symmetry, the optical modes are 48A, seen in Raman spectra alone; and 47B1 + 47B2 + 47B3, seen in both Raman and infrared spectra.", "Only a few kinds of bond are examined in naming a mode's motion, so it may also stretch others.", "The lines are at their harmonic, transverse frequencies. Stability away from Γ wasn't calculated. Intensities are areas, averaged over directions and for a mole of the formula as it's written. A relative one has the largest as 100, and is null where symmetry forbids the line. Brackets give the direction of the field that is absorbed. Only the main shares of the kinetic energy are given.", "The values leave out spin–orbit coupling.", "The remaining notes are on the crystal's structure and ground state.", "The gap in r²SCAN is typically 20 to 30% too narrow, by our tests."], "caution": "Some of these results are doubtful; see the notes after them.", "values": {"infrared_active_lines": 141, "strongest_line_cm-1": 957, "its_intensity_km_per_mol": 1128, "total_intensity_km_per_mol": 15869, "highest_polar_longitudinal_frequency_cm-1": 1068, "lines": [{"frequency_cm-1": 23, "symmetry": "A", "relative_intensity": null, "raman_active": true, "kinetic_energy": "Sb 84%, O 15%"}, {"frequency_cm-1": 25, "symmetry": "B1 (∥ c)", "relative_intensity": 0, "raman_active": true, "kinetic_energy": "Sb 81%, O 17%"}, {"frequency_cm-1": 34, "symmetry": "A", "relative_intensity": null, "raman_active": true, "kinetic_energy": "Sb 69%, O 22%"}, {"frequency_cm-1": 34, "symmetry": "B1 (∥ c)", "relative_intensity": 0, "raman_active": true, "kinetic_energy": "Sb 66%, O 25%"}, {"frequency_cm-1": 43, "symmetry": "B3 (∥ a)", "relative_intensity": 1, "raman_active": true, "kinetic_energy": "Sb 81%, O 17%"}, {"frequency_cm-1": 44, "symmetry": "B2 (∥ b)", "relative_intensity": 3, "raman_active": true, "kinetic_energy": "Sb 70%, O 22%"}, {"frequency_cm-1": 48, "symmetry": "B2 (∥ b)", "relative_intensity": 0, "raman_active": true, "kinetic_energy": "Sb 77%, O 22%"}, {"frequency_cm-1": 51, "symmetry": "B1 (∥ c)", "relative_intensity": 0, "raman_active": true, "kinetic_energy": "Sb 60%, O 39%"}, {"frequency_cm-1": 53, "symmetry": "B3 (∥ a)", "relative_intensity": 0, "raman_active": true, "kinetic_energy": "Sb 79%, O 16%"}, {"frequency_cm-1": 54, "symmetry": "A", "relative_intensity": null, "raman_active": true, "kinetic_energy": "Sb 87%"}, {"frequency_cm-1": 57, "symmetry": "B2 (∥ b)", "relative_intensity": 0, "raman_active": true, "kinetic_energy": "Sb 69%, O 30%"}, {"frequency_cm-1": 60, "symmetry": "B1 (∥ c)", "relative_intensity": 5, "raman_active": true, "kinetic_energy": "Sb 77%, O 20%"}, {"frequency_cm-1": 68, "symmetry": "B2 (∥ b)", "relative_intensity": 2, "raman_active": true, "kinetic_energy": "Sb 82%, O 16%"}, {"frequency_cm-1": 71, "symmetry": "B3 (∥ a)", "relative_intensity": 12, "raman_active": true, "kinetic_energy": "Sb 82%, O 17%"}, {"frequency_cm-1": 72, "symmetry": "B3 (∥ a)", "relative_intensity": 0, "raman_active": true, "kinetic_energy": "Sb 87%"}, {"frequency_cm-1": 72, "symmetry": "A", "relative_intensity": null, "raman_active": true, "kinetic_energy": "Sb 85%"}, {"frequency_cm-1": 73, "symmetry": "B1 (∥ c)", "relative_intensity": 0, "raman_active": true, "kinetic_energy": "Sb 90%"}, {"frequency_cm-1": 75, "symmetry": "A", "relative_intensity": null, "raman_active": true, "kinetic_energy": "Sb 84%"}, {"frequency_cm-1": 77, "symmetry": "B2 (∥ b)", "relative_intensity": 0, "raman_active": true, "kinetic_energy": "Sb 85%"}, {"frequency_cm-1": 84, "symmetry": "B2 (∥ b)", "relative_intensity": 0, "raman_active": true, "kinetic_energy": "Sb 80%, O 17%"}, {"frequency_cm-1": 84, "symmetry": "B3 (∥ a)", "relative_intensity": 0, "raman_active": true, "kinetic_energy": "Sb 84%"}, {"frequency_cm-1": 86, "symmetry": "B1 (∥ c)", "relative_intensity": 0, "raman_active": true, "kinetic_energy": "Sb 79%, O 20%"}, {"frequency_cm-1": 86, "symmetry": "B3 (∥ a)", "relative_intensity": 0, "raman_active": true, "kinetic_energy": "Sb 76%, O 22%"}, {"frequency_cm-1": 88, "symmetry": "A", "relative_intensity": null, "raman_active": true, "kinetic_energy": "Sb 82%, O 16%"}, {"frequency_cm-1": 92, "symmetry": "A", "relative_intensity": null, "raman_active": true, "kinetic_energy": "Sb 85%"}, {"frequency_cm-1": 92, "symmetry": "B2 (∥ b)", "relative_intensity": 1, "raman_active": true, "kinetic_energy": "Sb 86%"}, {"frequency_cm-1": 94, "symmetry": "B1 (∥ c)", "relative_intensity": 0, "raman_active": true, "kinetic_energy": "Sb 78%, O 20%"}, {"frequency_cm-1": 101, "symmetry": "B1 (∥ c)", "relative_intensity": 6, "raman_active": true, "kinetic_energy": "Sb 64%, O 31%"}, {"frequency_cm-1": 102, "symmetry": "B3 (∥ a)", "relative_intensity": 7, "raman_active": true, "kinetic_energy": "Sb 69%, O 29%"}, {"frequency_cm-1": 106, "symmetry": "A", "relative_intensity": null, "raman_active": true, "kinetic_energy": "Sb 76%, O 23%"}, {"frequency_cm-1": 107, "symmetry": "B2 (∥ b)", "relative_intensity": 0, "raman_active": true, "kinetic_energy": "O 63%, Sb 22%"}, {"frequency_cm-1": 109, "symmetry": "B3 (∥ a)", "relative_intensity": 11, "raman_active": true, "kinetic_energy": "Sb 67%, O 30%"}, {"frequency_cm-1": 111, "symmetry": "A", "relative_intensity": null, "raman_active": true, "kinetic_energy": "O 61%, Sb 35%"}, {"frequency_cm-1": 112, "symmetry": "B1 (∥ c)", "relative_intensity": 3, "raman_active": true, "kinetic_energy": "O 71%, Sb 18%"}, {"frequency_cm-1": 115, "symmetry": "B2 (∥ b)", "relative_intensity": 2, "raman_active": true, "kinetic_energy": "Sb 77%, O 20%"}, {"frequency_cm-1": 116, "symmetry": "B1 (∥ c)", "relative_intensity": 2, "raman_active": true, "kinetic_energy": "Sb 49%, O 45%"}, {"frequency_cm-1": 117, "symmetry": "A", "relative_intensity": null, "raman_active": true, "kinetic_energy": "Sb 55%, O 36%"}, {"frequency_cm-1": 119, "symmetry": "B2 (∥ b)", "relative_intensity": 0, "raman_active": true, "kinetic_energy": "O 63%, Sb 34%"}, {"frequency_cm-1": 120, "symmetry": "B3 (∥ a)", "relative_intensity": 9, "raman_active": true, "kinetic_energy": "O 70%, Sb 22%"}, {"frequency_cm-1": 125, "symmetry": "A", "relative_intensity": null, "raman_active": true, "kinetic_energy": "O 62%, Sb 26%"}, {"frequency_cm-1": 131, "symmetry": "B3 (∥ a)", "relative_intensity": 11, "raman_active": true, "kinetic_energy": "O 51%, Sb 33%, P 16%"}, {"frequency_cm-1": 131, "symmetry": "B1 (∥ c)", "relative_intensity": 2, "raman_active": true, "kinetic_energy": "O 62%, Sb 34%"}, {"frequency_cm-1": 132, "symmetry": "A", "relative_intensity": null, "raman_active": true, "kinetic_energy": "O 47%, Sb 40%"}, {"frequency_cm-1": 133, "symmetry": "B2 (∥ b)", "relative_intensity": 11, "raman_active": true, "kinetic_energy": "O 57%, Sb 37%"}, {"frequency_cm-1": 136, "symmetry": "B3 (∥ a)", "relative_intensity": 4, "raman_active": true, "kinetic_energy": "O 51%, Sb 43%"}, {"frequency_cm-1": 136, "symmetry": "B2 (∥ b)", "relative_intensity": 0, "raman_active": true, "kinetic_energy": "Sb 49%, O 48%"}, {"frequency_cm-1": 142, "symmetry": "B1 (∥ c)", "relative_intensity": 0, "raman_active": true, "kinetic_energy": "O 48%, Sb 47%"}, {"frequency_cm-1": 145, "symmetry": "B3 (∥ a)", "relative_intensity": 33, "raman_active": true, "kinetic_energy": "O 46%, Sb 46%"}, {"frequency_cm-1": 146, "symmetry": "A", "relative_intensity": null, "raman_active": true, "kinetic_energy": "Sb 62%, O 33%"}, {"frequency_cm-1": 150, "symmetry": "B3 (∥ a)", "relative_intensity": 13, "raman_active": true, "kinetic_energy": "Sb 52%, O 44%"}, {"frequency_cm-1": 152, "symmetry": "B1 (∥ c)", "relative_intensity": 1, "raman_active": true, "kinetic_energy": "Sb 64%, O 34%"}, {"frequency_cm-1": 152, "symmetry": "A", "relative_intensity": null, "raman_active": true, "kinetic_energy": "Sb 51%, O 43%"}, {"frequency_cm-1": 158, "symmetry": "B2 (∥ b)", "relative_intensity": 2, "raman_active": true, "kinetic_energy": "Sb 59%, O 37%"}, {"frequency_cm-1": 164, "symmetry": "A", "relative_intensity": null, "raman_active": true, "kinetic_energy": "Sb 70%, O 29%"}, {"frequency_cm-1": 165, "symmetry": "B2 (∥ b)", "relative_intensity": 0, "raman_active": true, "kinetic_energy": "Sb 66%, O 33%"}, {"frequency_cm-1": 165, "symmetry": "B3 (∥ a)", "relative_intensity": 4, "raman_active": true, "kinetic_energy": "Sb 49%, O 45%"}, {"frequency_cm-1": 167, "symmetry": "B1 (∥ c)", "relative_intensity": 2, "raman_active": true, "kinetic_energy": "Sb 50%, O 45%"}, {"frequency_cm-1": 167, "symmetry": "B2 (∥ b)", "relative_intensity": 1, "raman_active": true, "kinetic_energy": "Sb 63%, O 36%"}, {"frequency_cm-1": 169, "symmetry": "B1 (∥ c)", "relative_intensity": 0, "raman_active": true, "kinetic_energy": "O 73%, Sb 26%"}, {"frequency_cm-1": 170, "symmetry": "B3 (∥ a)", "relative_intensity": 6, "raman_active": true, "kinetic_energy": "O 73%, Sb 27%"}, {"frequency_cm-1": 174, "symmetry": "A", "relative_intensity": null, "raman_active": true, "kinetic_energy": "Sb 67%, O 28%"}, {"frequency_cm-1": 175, "symmetry": "A", "relative_intensity": null, "raman_active": true, "kinetic_energy": "Sb 56%, O 43%"}, {"frequency_cm-1": 176, "symmetry": "B2 (∥ b)", "relative_intensity": 1, "raman_active": true, "kinetic_energy": "Sb 70%, O 29%"}, {"frequency_cm-1": 177, "symmetry": "B1 (∥ c)", "relative_intensity": 0, "raman_active": true, "kinetic_energy": "Sb 58%, O 41%"}, {"frequency_cm-1": 179, "symmetry": "B3 (∥ a)", "relative_intensity": 1, "raman_active": true, "kinetic_energy": "Sb 59%, O 40%"}, {"frequency_cm-1": 183, "symmetry": "A", "relative_intensity": null, "raman_active": true, "kinetic_energy": "Sb 68%, O 31%"}, {"frequency_cm-1": 184, "symmetry": "B1 (∥ c)", "relative_intensity": 0, "raman_active": true, "kinetic_energy": "Sb 76%, O 23%"}, {"frequency_cm-1": 186, "symmetry": "B3 (∥ a)", "relative_intensity": 1, "raman_active": true, "kinetic_energy": "Sb 77%, O 21%"}, {"frequency_cm-1": 189, "symmetry": "B2 (∥ b)", "relative_intensity": 3, "raman_active": true, "kinetic_energy": "Sb 67%, O 31%"}, {"frequency_cm-1": 198, "symmetry": "B2 (∥ b)", "relative_intensity": 2, "raman_active": true, "kinetic_energy": "Sb 72%, O 27%"}, {"frequency_cm-1": 199, "symmetry": "B1 (∥ c)", "relative_intensity": 4, "raman_active": true, "kinetic_energy": "Sb 60%, O 40%"}, {"frequency_cm-1": 199, "symmetry": "A", "relative_intensity": null, "raman_active": true, "kinetic_energy": "Sb 74%, O 26%"}, {"frequency_cm-1": 200, "symmetry": "B3 (∥ a)", "relative_intensity": 6, "raman_active": true, "kinetic_energy": "Sb 70%, O 29%"}, {"frequency_cm-1": 204, "symmetry": "B1 (∥ c)", "relative_intensity": 0, "raman_active": true, "kinetic_energy": "O 65%, Sb 32%"}, {"frequency_cm-1": 204, "symmetry": "B3 (∥ a)", "relative_intensity": 19, "raman_active": true, "kinetic_energy": "O 59%, Sb 40%"}, {"frequency_cm-1": 207, "symmetry": "B1 (∥ c)", "relative_intensity": 2, "raman_active": true, "kinetic_energy": "Sb 74%, O 23%"}, {"frequency_cm-1": 208, "symmetry": "B3 (∥ a)", "relative_intensity": 1, "raman_active": true, "kinetic_energy": "Sb 74%, O 25%"}, {"frequency_cm-1": 213, "symmetry": "B2 (∥ b)", "relative_intensity": 0, "raman_active": true, "kinetic_energy": "O 73%"}, {"frequency_cm-1": 215, "symmetry": "A", "relative_intensity": null, "raman_active": true, "kinetic_energy": "O 68%, Sb 27%"}, {"frequency_cm-1": 215, "symmetry": "B1 (∥ c)", "relative_intensity": 0, "raman_active": true, "kinetic_energy": "O 48%, Sb 48%"}, {"frequency_cm-1": 224, "symmetry": "B3 (∥ a)", "relative_intensity": 0, "raman_active": true, "kinetic_energy": "O 76%, Sb 19%"}, {"frequency_cm-1": 225, "symmetry": "A", "relative_intensity": null, "raman_active": true, "kinetic_energy": "O 96%", "motion": "turns PO₄ groups"}, {"frequency_cm-1": 228, "symmetry": "B3 (∥ a)", "relative_intensity": 1, "raman_active": true, "kinetic_energy": "O 80%, Sb 19%", "motion": "turns PO₄ groups"}, {"frequency_cm-1": 233, "symmetry": "B2 (∥ b)", "relative_intensity": 2, "raman_active": true, "kinetic_energy": "O 68%, Sb 25%"}, {"frequency_cm-1": 239, "symmetry": "B1 (∥ c)", "relative_intensity": 4, "raman_active": true, "kinetic_energy": "O 72%, Sb 22%"}, {"frequency_cm-1": 253, "symmetry": "A", "relative_intensity": null, "raman_active": true, "kinetic_energy": "O 84%, Sb 16%"}, {"frequency_cm-1": 254, "symmetry": "B3 (∥ a)", "relative_intensity": 45, "raman_active": true, "kinetic_energy": "O 75%, Sb 25%"}, {"frequency_cm-1": 255, "symmetry": "B2 (∥ b)", "relative_intensity": 8, "raman_active": true, "kinetic_energy": "O 83%, Sb 17%"}, {"frequency_cm-1": 255, "symmetry": "B1 (∥ c)", "relative_intensity": 0, "raman_active": true, "kinetic_energy": "O 75%, Sb 25%"}, {"frequency_cm-1": 259, "symmetry": "A", "relative_intensity": null, "raman_active": true, "kinetic_energy": "O 88%"}, {"frequency_cm-1": 261, "symmetry": "B2 (∥ b)", "relative_intensity": 6, "raman_active": true, "kinetic_energy": "O 85%"}, {"frequency_cm-1": 272, "symmetry": "A", "relative_intensity": null, "raman_active": true, "kinetic_energy": "O 75%, Sb 25%"}, {"frequency_cm-1": 273, "symmetry": "B2 (∥ b)", "relative_intensity": 0, "raman_active": true, "kinetic_energy": "O 73%, Sb 27%"}, {"frequency_cm-1": 276, "symmetry": "B1 (∥ c)", "relative_intensity": 0, "raman_active": true, "kinetic_energy": "O 70%, Sb 22%"}, {"frequency_cm-1": 278, "symmetry": "B2 (∥ b)", "relative_intensity": 5, "raman_active": true, "kinetic_energy": "O 76%, Sb 22%"}, {"frequency_cm-1": 279, "symmetry": "A", "relative_intensity": null, "raman_active": true, "kinetic_energy": "O 75%, Sb 24%"}, {"frequency_cm-1": 280, "symmetry": "B3 (∥ a)", "relative_intensity": 3, "raman_active": true, "kinetic_energy": "O 80%, Sb 15%"}, {"frequency_cm-1": 280, "symmetry": "B2 (∥ b)", "relative_intensity": 5, "raman_active": true, "kinetic_energy": "O 76%, Sb 19%"}, {"frequency_cm-1": 281, "symmetry": "A", "relative_intensity": null, "raman_active": true, "kinetic_energy": "O 80%"}, {"frequency_cm-1": 293, "symmetry": "B3 (∥ a)", "relative_intensity": 43, "raman_active": true, "kinetic_energy": "O 83%, Sb 16%"}, {"frequency_cm-1": 295, "symmetry": "B1 (∥ c)", "relative_intensity": 0, "raman_active": true, "kinetic_energy": "O 84%, Sb 15%"}, {"frequency_cm-1": 296, "symmetry": "A", "relative_intensity": null, "raman_active": true, "kinetic_energy": "O 85%, Sb 15%"}, {"frequency_cm-1": 296, "symmetry": "B2 (∥ b)", "relative_intensity": 0, "raman_active": true, "kinetic_energy": "O 84%, Sb 16%"}, {"frequency_cm-1": 329, "symmetry": "B1 (∥ c)", "relative_intensity": 8, "raman_active": true, "kinetic_energy": "O 94%"}, {"frequency_cm-1": 333, "symmetry": "B3 (∥ a)", "relative_intensity": 11, "raman_active": true, "kinetic_energy": "O 95%"}, {"frequency_cm-1": 357, "symmetry": "B3 (∥ a)", "relative_intensity": 0, "raman_active": true, "kinetic_energy": "O 96%", "motion": "bends PO₄ groups"}, {"frequency_cm-1": 359, "symmetry": "A", "relative_intensity": null, "raman_active": true, "kinetic_energy": "O 97%", "motion": "bends PO₄ groups"}, {"frequency_cm-1": 366, "symmetry": "B1 (∥ c)", "relative_intensity": 0, "raman_active": true, "kinetic_energy": "O 98%", "motion": "bends PO₄ groups"}, {"frequency_cm-1": 366, "symmetry": "B2 (∥ b)", "relative_intensity": 0, "raman_active": true, "kinetic_energy": "O 98%", "motion": "bends PO₄ groups"}, {"frequency_cm-1": 373, "symmetry": "B2 (∥ b)", "relative_intensity": 55, "raman_active": true, "kinetic_energy": "O 79%, Sb 21%", "motion": "stretches Sb–O"}, {"frequency_cm-1": 373, "symmetry": "A", "relative_intensity": null, "raman_active": true, "kinetic_energy": "O 79%, Sb 21%", "motion": "stretches Sb–O"}, {"frequency_cm-1": 377, "symmetry": "B3 (∥ a)", "relative_intensity": 7, "raman_active": true, "kinetic_energy": "O 87%"}, {"frequency_cm-1": 377, "symmetry": "B1 (∥ c)", "relative_intensity": 0, "raman_active": true, "kinetic_energy": "O 86%"}, {"frequency_cm-1": 391, "symmetry": "A", "relative_intensity": null, "raman_active": true, "kinetic_energy": "O 93%", "motion": "stretches Sb–O"}, {"frequency_cm-1": 392, "symmetry": "B2 (∥ b)", "relative_intensity": 2, "raman_active": true, "kinetic_energy": "O 92%", "motion": "stretches Sb–O"}, {"frequency_cm-1": 408, "symmetry": "B3 (∥ a)", "relative_intensity": 34, "raman_active": true, "kinetic_energy": "O 93%", "motion": "stretches Sb–O"}, {"frequency_cm-1": 409, "symmetry": "B1 (∥ c)", "relative_intensity": 0, "raman_active": true, "kinetic_energy": "O 94%", "motion": "stretches Sb–O"}, {"frequency_cm-1": 419, "symmetry": "A", "relative_intensity": null, "raman_active": true, "kinetic_energy": "O 91%", "motion": "stretches Sb–O"}, {"frequency_cm-1": 420, "symmetry": "B2 (∥ b)", "relative_intensity": 26, "raman_active": true, "kinetic_energy": "O 91%", "motion": "stretches Sb–O"}, {"frequency_cm-1": 428, "symmetry": "B3 (∥ a)", "relative_intensity": 36, "raman_active": true, "kinetic_energy": "O 84%"}, {"frequency_cm-1": 429, "symmetry": "B1 (∥ c)", "relative_intensity": 4, "raman_active": true, "kinetic_energy": "O 84%, Sb 15%", "motion": "stretches Sb–O"}, {"frequency_cm-1": 435, "symmetry": "B2 (∥ b)", "relative_intensity": 4, "raman_active": true, "kinetic_energy": "O 90%", "motion": "stretches Sb–O"}, {"frequency_cm-1": 436, "symmetry": "A", "relative_intensity": null, "raman_active": true, "kinetic_energy": "O 89%", "motion": "stretches Sb–O"}, {"frequency_cm-1": 440, "symmetry": "B1 (∥ c)", "relative_intensity": 29, "raman_active": true, "kinetic_energy": "O 91%"}, {"frequency_cm-1": 444, "symmetry": "B3 (∥ a)", "relative_intensity": 8, "raman_active": true, "kinetic_energy": "O 90%", "motion": "bends PO₄ groups"}, {"frequency_cm-1": 447, "symmetry": "A", "relative_intensity": null, "raman_active": true, "kinetic_energy": "O 92%", "motion": "bends PO₄ groups"}, {"frequency_cm-1": 449, "symmetry": "B2 (∥ b)", "relative_intensity": 1, "raman_active": true, "kinetic_energy": "O 94%", "motion": "bends PO₄ groups"}, {"frequency_cm-1": 457, "symmetry": "B1 (∥ c)", "relative_intensity": 6, "raman_active": true, "kinetic_energy": "O 85%"}, {"frequency_cm-1": 463, "symmetry": "B3 (∥ a)", "relative_intensity": 7, "raman_active": true, "kinetic_energy": "O 88%", "motion": "stretches Sb–O"}, {"frequency_cm-1": 464, "symmetry": "B1 (∥ c)", "relative_intensity": 2, "raman_active": true, "kinetic_energy": "O 94%", "motion": "stretches Sb–O"}, {"frequency_cm-1": 465, "symmetry": "B3 (∥ a)", "relative_intensity": 0, "raman_active": true, "kinetic_energy": "O 92%", "motion": "stretches Sb–O"}, {"frequency_cm-1": 468, "symmetry": "A", "relative_intensity": null, "raman_active": true, "kinetic_energy": "O 90%", "motion": "stretches Sb–O"}, {"frequency_cm-1": 470, "symmetry": "B2 (∥ b)", "relative_intensity": 5, "raman_active": true, "kinetic_energy": "O 88%", "motion": "stretches Sb–O"}, {"frequency_cm-1": 471, "symmetry": "B2 (∥ b)", "relative_intensity": 18, "raman_active": true, "kinetic_energy": "O 90%", "motion": "stretches Sb–O"}, {"frequency_cm-1": 473, "symmetry": "A", "relative_intensity": null, "raman_active": true, "kinetic_energy": "O 89%", "motion": "stretches Sb–O"}, {"frequency_cm-1": 502, "symmetry": "A", "relative_intensity": null, "raman_active": true, "kinetic_energy": "O 89%", "motion": "stretches Sb–O"}, {"frequency_cm-1": 505, "symmetry": "B2 (∥ b)", "relative_intensity": 35, "raman_active": true, "kinetic_energy": "O 93%", "motion": "stretches Sb–O"}, {"frequency_cm-1": 507, "symmetry": "B3 (∥ a)", "relative_intensity": 0, "raman_active": true, "kinetic_energy": "O 81%, P 16%"}, {"frequency_cm-1": 509, "symmetry": "B1 (∥ c)", "relative_intensity": 0, "raman_active": true, "kinetic_energy": "O 93%", "motion": "stretches Sb–O"}, {"frequency_cm-1": 512, "symmetry": "A", "relative_intensity": null, "raman_active": true, "kinetic_energy": "O 76%, P 22%", "motion": "bends PO₄ groups"}, {"frequency_cm-1": 513, "symmetry": "B3 (∥ a)", "relative_intensity": 2, "raman_active": true, "kinetic_energy": "O 84%", "motion": "stretches Sb–O"}, {"frequency_cm-1": 533, "symmetry": "B1 (∥ c)", "relative_intensity": 17, "raman_active": true, "kinetic_energy": "O 79%, P 19%", "motion": "bends PO₄ groups"}, {"frequency_cm-1": 537, "symmetry": "B2 (∥ b)", "relative_intensity": 0, "raman_active": true, "kinetic_energy": "O 76%, P 23%", "motion": "bends PO₄ groups"}, {"frequency_cm-1": 548, "symmetry": "B1 (∥ c)", "relative_intensity": 71, "raman_active": true, "kinetic_energy": "O 87%", "motion": "stretches Sb–O"}, {"frequency_cm-1": 563, "symmetry": "B2 (∥ b)", "relative_intensity": 31, "raman_active": true, "kinetic_energy": "O 73%, P 26%", "motion": "bends PO₄ groups"}, {"frequency_cm-1": 563, "symmetry": "B1 (∥ c)", "relative_intensity": 2, "raman_active": true, "kinetic_energy": "O 71%, P 29%", "motion": "bends PO₄ groups"}, {"frequency_cm-1": 563, "symmetry": "A", "relative_intensity": null, "raman_active": true, "kinetic_energy": "O 94%", "motion": "stretches Sb–O"}, {"frequency_cm-1": 564, "symmetry": "B3 (∥ a)", "relative_intensity": 0, "raman_active": true, "kinetic_energy": "O 77%, P 22%", "motion": "bends PO₄ groups"}, {"frequency_cm-1": 565, "symmetry": "B2 (∥ b)", "relative_intensity": 34, "raman_active": true, "kinetic_energy": "O 92%", "motion": "stretches Sb–O"}, {"frequency_cm-1": 565, "symmetry": "A", "relative_intensity": null, "raman_active": true, "kinetic_energy": "O 74%, P 25%", "motion": "bends PO₄ groups"}, {"frequency_cm-1": 571, "symmetry": "B3 (∥ a)", "relative_intensity": 0, "raman_active": true, "kinetic_energy": "O 91%", "motion": "stretches Sb–O"}, {"frequency_cm-1": 585, "symmetry": "B3 (∥ a)", "relative_intensity": 9, "raman_active": true, "kinetic_energy": "O 88%", "motion": "stretches Sb–O"}, {"frequency_cm-1": 585, "symmetry": "B1 (∥ c)", "relative_intensity": 2, "raman_active": true, "kinetic_energy": "O 87%", "motion": "stretches Sb–O"}, {"frequency_cm-1": 592, "symmetry": "B1 (∥ c)", "relative_intensity": 21, "raman_active": true, "kinetic_energy": "O 94%", "motion": "stretches Sb–O"}, {"frequency_cm-1": 593, "symmetry": "A", "relative_intensity": null, "raman_active": true, "kinetic_energy": "O 76%, P 21%", "motion": "bends PO₄ groups"}, {"frequency_cm-1": 596, "symmetry": "B3 (∥ a)", "relative_intensity": 8, "raman_active": true, "kinetic_energy": "O 81%", "motion": "stretches Sb–O"}, {"frequency_cm-1": 597, "symmetry": "B2 (∥ b)", "relative_intensity": 4, "raman_active": true, "kinetic_energy": "O 81%, P 16%", "motion": "bends PO₄ groups"}, {"frequency_cm-1": 606, "symmetry": "B1 (∥ c)", "relative_intensity": 2, "raman_active": true, "kinetic_energy": "O 87%", "motion": "stretches Sb–O"}, {"frequency_cm-1": 610, "symmetry": "B3 (∥ a)", "relative_intensity": 2, "raman_active": true, "kinetic_energy": "O 94%", "motion": "stretches Sb–O"}, {"frequency_cm-1": 627, "symmetry": "A", "relative_intensity": null, "raman_active": true, "kinetic_energy": "O 97%", "motion": "stretches Sb–O"}, {"frequency_cm-1": 631, "symmetry": "B2 (∥ b)", "relative_intensity": 2, "raman_active": true, "kinetic_energy": "O 96%", "motion": "stretches Sb–O"}, {"frequency_cm-1": 694, "symmetry": "A", "relative_intensity": null, "raman_active": true, "kinetic_energy": "O 94%", "motion": "stretches Sb–O"}, {"frequency_cm-1": 695, "symmetry": "B1 (∥ c)", "relative_intensity": 97, "raman_active": true, "kinetic_energy": "O 94%", "motion": "stretches Sb–O"}, {"frequency_cm-1": 700, "symmetry": "B2 (∥ b)", "relative_intensity": 26, "raman_active": true, "kinetic_energy": "O 94%", "motion": "stretches Sb–O"}, {"frequency_cm-1": 707, "symmetry": "B3 (∥ a)", "relative_intensity": 4, "raman_active": true, "kinetic_energy": "O 94%", "motion": "stretches Sb–O"}, {"frequency_cm-1": 710, "symmetry": "A", "relative_intensity": null, "raman_active": true, "kinetic_energy": "O 94%", "motion": "stretches Sb–O"}, {"frequency_cm-1": 713, "symmetry": "B2 (∥ b)", "relative_intensity": 24, "raman_active": true, "kinetic_energy": "O 94%", "motion": "stretches Sb–O"}, {"frequency_cm-1": 713, "symmetry": "B1 (∥ c)", "relative_intensity": 3, "raman_active": true, "kinetic_energy": "O 95%", "motion": "stretches Sb–O"}, {"frequency_cm-1": 735, "symmetry": "B3 (∥ a)", "relative_intensity": 0, "raman_active": true, "kinetic_energy": "O 93%", "motion": "stretches Sb–O"}, {"frequency_cm-1": 764, "symmetry": "A", "relative_intensity": null, "raman_active": true, "kinetic_energy": "O 95%", "motion": "stretches Sb–O"}, {"frequency_cm-1": 775, "symmetry": "B2 (∥ b)", "relative_intensity": 14, "raman_active": true, "kinetic_energy": "O 93%", "motion": "stretches Sb–O"}, {"frequency_cm-1": 776, "symmetry": "B3 (∥ a)", "relative_intensity": 14, "raman_active": true, "kinetic_energy": "O 95%", "motion": "stretches Sb–O"}, {"frequency_cm-1": 780, "symmetry": "B1 (∥ c)", "relative_intensity": 0, "raman_active": true, "kinetic_energy": "O 94%", "motion": "stretches Sb–O"}, {"frequency_cm-1": 888, "symmetry": "A", "relative_intensity": null, "raman_active": true, "kinetic_energy": "O 69%, P 31%", "motion": "stretches P–O antisymmetrically"}, {"frequency_cm-1": 888, "symmetry": "B3 (∥ a)", "relative_intensity": 2, "raman_active": true, "kinetic_energy": "O 69%, P 31%", "motion": "stretches P–O antisymmetrically"}, {"frequency_cm-1": 917, "symmetry": "B1 (∥ c)", "relative_intensity": 9, "raman_active": true, "kinetic_energy": "O 82%, P 18%", "motion": "stretches P–O"}, {"frequency_cm-1": 920, "symmetry": "B2 (∥ b)", "relative_intensity": 44, "raman_active": true, "kinetic_energy": "O 84%, P 15%", "motion": "stretches P–O"}, {"frequency_cm-1": 957, "symmetry": "B3 (∥ a)", "relative_intensity": 100, "raman_active": true, "kinetic_energy": "O 72%, P 28%", "motion": "stretches P–O"}, {"frequency_cm-1": 957, "symmetry": "A", "relative_intensity": null, "raman_active": true, "kinetic_energy": "O 72%, P 28%", "motion": "stretches P–O"}, {"frequency_cm-1": 968, "symmetry": "B1 (∥ c)", "relative_intensity": 13, "raman_active": true, "kinetic_energy": "O 68%, P 31%", "motion": "stretches P–O antisymmetrically"}, {"frequency_cm-1": 969, "symmetry": "B2 (∥ b)", "relative_intensity": 13, "raman_active": true, "kinetic_energy": "O 60%, P 39%", "motion": "stretches P–O antisymmetrically"}, {"frequency_cm-1": 975, "symmetry": "A", "relative_intensity": null, "raman_active": true, "kinetic_energy": "O 70%, P 30%", "motion": "stretches P–O"}, {"frequency_cm-1": 975, "symmetry": "B3 (∥ a)", "relative_intensity": 63, "raman_active": true, "kinetic_energy": "O 70%, P 30%", "motion": "stretches P–O"}, {"frequency_cm-1": 976, "symmetry": "B1 (∥ c)", "relative_intensity": 37, "raman_active": true, "kinetic_energy": "O 61%, P 39%", "motion": "stretches P–O antisymmetrically"}, {"frequency_cm-1": 989, "symmetry": "B2 (∥ b)", "relative_intensity": 19, "raman_active": true, "kinetic_energy": "O 68%, P 32%", "motion": "stretches P–O antisymmetrically"}, {"frequency_cm-1": 1034, "symmetry": "B1 (∥ c)", "relative_intensity": 48, "raman_active": true, "kinetic_energy": "O 60%, P 40%", "motion": "stretches P–O antisymmetrically"}, {"frequency_cm-1": 1035, "symmetry": "A", "relative_intensity": null, "raman_active": true, "kinetic_energy": "O 59%, P 41%", "motion": "stretches P–O antisymmetrically"}, {"frequency_cm-1": 1036, "symmetry": "B3 (∥ a)", "relative_intensity": 10, "raman_active": true, "kinetic_energy": "O 59%, P 41%", "motion": "stretches P–O antisymmetrically"}, {"frequency_cm-1": 1055, "symmetry": "B2 (∥ b)", "relative_intensity": 32, "raman_active": true, "kinetic_energy": "O 58%, P 42%", "motion": "stretches P–O antisymmetrically"}]}, "structure": {"cell": {"a": 6.838, "b": 7.187, "c": 20.028}, "sites": [["Sb", "4a", 0.0903, 0.2305, 0.1456], ["Sb", "4a", 0.0915, 0.4957, 0.8047], ["Sb", "4a", 0.1092, 0.5339, 0.5004], ["Sb", "4a", 0.1244, 0.7232, 0.1886], ["Sb", "4a", 0.1493, 0.979, 0.8393], ["P", "4a", 0.0967, 0.0952, 0.5271], ["O", "4a", 0.0323, 0.9803, 0.3434], ["O", "4a", 0.0674, 0.6308, 0.2803], ["O", "4a", 0.0668, 0.1767, 0.5973], ["O", "4a", 0.0764, 0.4707, 0.9944], ["O", "4a", 0.1127, 0.2611, 0.4757], ["O", "4a", 0.1215, 0.6288, 0.4099], ["O", "4a", 0.1546, 0.09, 0.7463], ["O", "4a", 0.1502, 0.454, 0.7025], ["O", "4a", 0.2166, 0.0222, 0.0222], ["O", "4a", 0.2256, 0.737, 0.7999]], "relaxed_in": "r²SCAN", "starting_structure": "a measured one from the Crystallography Open Database"}, "ground_state": {"method": "r²SCAN", "program": "dft", "energy_above_hull_meV_per_atom": 6, "magnetic_order": "none"}, "notes_on_the_results": {"notes": ["The second strongest line, at 695 cm⁻¹, is 97% as strong as the strongest, so a small error could make them change places.", "The Born charges, as means over directions and each element's atoms, are 3.79 for Sb, 4.30 for P and −2.32 for O. A line's dipole needn't follow from the mean Born charges, since their principal values run from 2.73 to 5.60 for Sb and from −4.18 to −0.78 for O."]}, "run_times": {"this_property": ["r²SCAN DFPT Γ-point phonons, permittivity and Born charges with their ground state (64 atoms, 12 k-points, further k-points of its own for the field's response): 16 s on one H100 GPU."]}}